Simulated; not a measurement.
{"formula": "HfGe2", "space_group": "Cmcm", "property": "electric field gradients and quadrupole couplings", "method": {"name": "r²SCAN", "program": "dft", "known_error": "In our tests on 74 crystals, 83 quadrupole couplings of various elements lay typically 10% from the measured ones, and within 25% four times in five, though small ones can be far off."}, "notes": ["The gradients are for atoms at rest. Vzz is the tensor's principal value of largest size. A coupling is the size of eQVzz/h, for the isotope's tabulated quadrupole moment Q (Stone, IAEA, INDC(NDS)-0833, 2021). A site's number counts its element's sites in the structure's order.", "Spin–orbit coupling is left out, which can move the gradients at and beside Hf. In our tests it moved some heavy elements' by next to nothing, and Bi's in Bi₂Se₃ by over half."], "caution": "Some of these results are doubtful; see the notes after them.", "values": {"sites": {"Hf": {"Vzz_1e21_V_per_m2": -3.21, "asymmetry": 0.48, "isotope": "177Hf", "quadrupole_coupling_size_MHz": 262, "highest_NQR_line_MHz": 54.8}, "Ge1": {"Vzz_1e21_V_per_m2": 14.3, "asymmetry": 0.47, "Vzz_axis": "along b", "isotope": "73Ge", "quadrupole_coupling_size_MHz": 67.9, "highest_NQR_line_MHz": 11.1}, "Ge2": {"Vzz_1e21_V_per_m2": -12.3, "asymmetry": 0.03, "Vzz_axis": "along b", "isotope": "73Ge", "quadrupole_coupling_size_MHz": 58.1, "highest_NQR_line_MHz": 9.68}}}, "structure": {"cell": {"a": 3.788, "b": 15.047, "c": 3.746}, "sites": [["Hf", "4c", 0, 0.1065, 0.25], ["Ge", "4c", 0, 0.4409, 0.25], ["Ge", "4c", 0, 0.7498, 0.25]], "relaxed_in": "r²SCAN", "starting_structure": "a measured one from the Crystallography Open Database"}, "ground_state": {"method": "r²SCAN", "program": "dft", "energy_above_hull_meV_per_atom": 0, "magnetic_order": "none"}, "notes_on_the_results": {"notes": ["By Löwdin's projections, Ge1's p orbital along the axis of Vzz holds 0.80 electrons, and the two across it 1.03 each on average; Ge2's p orbital along the axis of Vzz holds 1.09 electrons, and the two across it 0.83 each on average. These counts move charge from anions to cations, so they compare only between sites with like neighbours, and to about 0.03 electron. They can explain a change of tens of percent in a gradient, but no smaller one.", "At Hf, a coarser mesh of k-points may change the gradient by up to a quarter, or by 0.04 × 10²¹ V/m² where it is small."]}, "run_times": {"this_property": ["r²SCAN single point with electric field gradients (6 atoms, 3,584 k-points): 13 s on 16 vCPUs (AMD EPYC).", "r²SCAN single point with electric field gradients (6 atoms, 1,728 k-points): 26 s on 4 vCPUs (AMD EPYC).", "r²SCAN single point (6 atoms, 800 k-points): 14 s on 4 vCPUs (AMD EPYC).", "Together these used 6.1 vCPU-minutes."]}}